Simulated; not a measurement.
{"formula": "MnPd7As2", "space_group": "I4/mmm", "property": "relaxed structure and formation energy", "method": {"name": "r²SCAN", "program": "dft", "known_error": "On magnetic metals in our tests, it missed measured formation enthalpies by 0.08 eV per atom and volumes by 2% on average. Its competing phases and elements may have used any of our builds. Put on one zero, their energies agreed within 0.13 meV per atom in nine of ten, but about one magnetic run in fifty ended in another state."}, "notes": ["A learned potential took the relaxation's first steps, and DFT finished it. No distortion of lower symmetry was looked for, except any that an order of spins or orbitals brings, so the crystal may be unstable against one.", "The hull is built from a list of measured and predicted phases of these elements, in the same method. Most of those were relaxed by a learned potential and then loosely by DFT, which in a few left the potential's cell as it was.", "In our tests the cohesive energies of 22 transition metals missed by 0.4 eV per atom on average, and a compound carries its elements' errors in proportion.", "The states at the Fermi level are averaged over about 0.1 eV.", "A label such as Pd1 counts that element's sites, in the structure's order.", "Our list of phases has no other structure of this formula, so none was compared.", "r²SCAN can give a metal moments that are too large, or that the real one lacks, and can choose the wrong order."], "structure": {"cell": {"a": 3.989, "c": 20.085}, "sites": [["Mn", "2a", 0, 0, 0], ["Pd", "2b", 0, 0, 0.5], ["Pd", "4d", 0, 0.5, 0.25], ["Pd", "8g", 0, 0.5, 0.0971], ["As", "4e", 0, 0, 0.3301]], "relaxed_in": "r²SCAN", "before_relaxation": {"source": "a calculated one from the Alexandria database", "space_group": "I4/mmm", "cell": {"a": 4.013, "c": 20.312}, "sites": [["Mn", "2a", 0, 0, 0], ["Pd", "2b", 0, 0, 0.5], ["Pd", "4d", 0, 0.5, 0.25], ["Pd", "8g", 0, 0.5, 0.0967], ["As", "4e", 0, 0, 0.3299]]}}, "values": {"formation_energy_eV_per_atom": -0.407, "energy_above_hull_meV_per_atom": 19, "cohesive_energy_eV_per_atom": 4.17, "band_gap_eV": 0.0, "states_at_fermi_level_per_eV_per_atom": 0.36, "unenhanced_sommerfeld_coefficient_mJ_per_K2_per_mol_of_atoms": 0.85, "density_g_per_cm3": 9.87, "volume_Å3_per_atom": 15.98, "magnetic_order": "ferromagnetic", "kind_of_order_is_decided_in_this_method": true, "net_moment_μB_per_formula_unit": 4.65, "dimensions_of_bonding": 3, "is_polar": false, "nearest_neighbours_Å": {"Pd–As": 2.47, "Mn–Pd": 2.79, "Pd–Pd": 2.79}, "neighbours": {"Mn": "12 Pd (8 at 2.79 and 4 at 2.82 Å) [cuboctahedron]", "Pd1": "8 Pd at 2.79 Å and 4 Mn at 2.82 Å [cuboctahedron]", "Pd2": "4 As at 2.56 Å and 6 Pd (4 at 2.82 and 2 at 3.07 Å) [PdAs₄ tetrahedron, angles 102 to 113°]", "Pd3": "2 As at 2.47 Å (108° apart), 2 Mn at 2.79 Å and 7 Pd (2 at 2.79, 4 at 2.82 and 1 at 3.07 Å)", "As": "8 Pd (4 at 2.47 and 4 at 2.56 Å) [AsPd₈ cube]"}, "shortest_distances_of_other_pairs_Å": {"Mn–Mn": 3.99}, "lowest_mixture_of_other_formulas": [{"formula": "MnPd5As", "space_group": "P4/mmm", "share_of_atoms": 0.7, "formation_energy_eV_per_atom": -0.448, "structure_is_from": "OQMD"}, {"formula": "Pd7As3", "space_group": "R-3", "share_of_atoms": 0.273, "formation_energy_eV_per_atom": -0.376, "structure_is_by_analogy": true}, {"formula": "PdAs2", "space_group": "Pa-3", "share_of_atoms": 0.027, "formation_energy_eV_per_atom": -0.345, "structure_is_from": "the Materials Project"}], "energy_above_that_mixture_meV_per_atom": 19}, "notes_on_the_results": {"notes": ["Through its 4 As, Pd2 shares edges with 6 Pd, and corners with 16 Pd (Pd–As–Pd 102 to 177°). Through its 2 As, Pd3 shares an edge with 1 Pd, and corners with 12 Pd (Pd–As–Pd 70 to 177°). That count leaves out Mn.", "The formation energy is relative to antiferromagnetic δ-Mn (lower in r²SCAN than its usual form), fcc Pd (ferromagnetic in r²SCAN, unlike the real metal; the moments lower that metal by about 10 meV per Pd atom) and black As (not its usual form).", "The relaxed crystal is itself among the listed phases, one from Alexandria."]}, "run_times": {"relaxation_and_ground_state": ["The learned potential PET-OMat, first guess at the structure, which DFT may not use (10 atoms): 9 s on 4 vCPUs (Intel Xeon).", "r²SCAN single point, 3 runs (10 atoms, spin-polarised): from 10 s (64 k-points) to 24 s (392 k-points, light settings) on 4 vCPUs (AMD EPYC), summing to 51 s.", "r²SCAN single point, 8 runs (spin-polarised): from 10 s (10 atoms, 576 k-points, light settings) to 80 s (40 atoms, 144 k-points, light settings) on 16 vCPUs (AMD EPYC), summing to 3.8 min.", "r²SCAN relaxation (10 atoms, 256 k-points, spin-polarised, 5 steps): 14 s on 16 vCPUs (AMD EPYC).", "r²SCAN single point with band energies (10 atoms, 784 k-points, bands at 157 k-points, spin-polarised): 28 s on 16 vCPUs (AMD EPYC).", "Together these used 77 vCPU-minutes."]}}